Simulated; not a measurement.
{"formula": "La3Au2Zn", "space_group": "P4/mmm", "property": "Mössbauer parameters", "of": {"nucleus": "197Au"}, "method": {"name": "r²SCAN", "program": "dft", "known_error": "Those of linear gold(I) were 11 to 38% too small, and those of square-planar gold(III) up to 1.9 mm/s off, most of all where the measured one is near zero."}, "notes": ["Spin–orbit coupling is left out, which can move the gradients at and beside Au. In our tests it moved some heavy elements' by next to nothing, and Bi's in Bi₂Se₃ by over half.", "The line was fitted to shifts from −1.47 to +2.45 mm/s, so one outside that range may be further off."], "values": {"sites": {"Au": {"isomer_shift_mm_per_s": null, "quadrupole_splitting_mm_per_s": -0.32, "Vzz_1e21_V_per_m2": -3.06, "asymmetry": 0, "Vzz_axis": "along c"}}}, "structure": {"cell": {"a": 3.775, "c": 11.223}, "sites": [["La", "1a", 0, 0, 0], ["La", "2g", 0, 0, 0.3357], ["Au", "2h", 0.5, 0.5, 0.1706], ["Zn", "1d", 0.5, 0.5, 0.5]], "relaxed_in": "r²SCAN", "starting_structure": "a calculated one from the Alexandria database"}, "ground_state": {"method": "r²SCAN", "program": "dft", "energy_above_hull_meV_per_atom": 38, "magnetic_order": "none"}, "notes_on_the_results": {"notes": ["The parameters are for atoms at rest. Velocities are for the γ ray of 77.3 keV. The splitting has the sign of eQVzz, for the ground level's tabulated quadrupole moment Q of +547 mb (Stone, IAEA, INDC(NDS)-0833, 2021).", "At Au the isomer shift comes out as +6.69 mm/s.", "By Löwdin's projections in the DFT code, Au's d orbitals hold 9.60 electrons, and dxy + dx²−y² − (dxz + dyz)/2 − dz² is 0.00, with z along the axis of Vzz. These counts move charge from anions to cations, so they compare only between sites with like neighbours, and to about 0.03 electron. A positive imbalance makes Vzz more positive, but uneven p orbitals, which aren't counted, often outweigh it.", "The isomer shift is against a source in Pt, from the density at the nucleus by a straight line that is fitted to the measured shifts of 12 sites. It misses those by nearly a fifth of their range, so the shift isn't given as a value."]}, "run_times": {"this_property": ["r²SCAN single point with electric field gradients (6 atoms, 2,420 k-points): 52 s on 4 vCPUs (Intel Xeon).", "r²SCAN single point with electric field gradients on a coarser k-mesh as a check (6 atoms, 1,152 k-points): 48 s on 4 vCPUs (Intel Xeon).", "r²SCAN single point (6 atoms, 588 k-points): 25 s on 4 vCPUs (AMD EPYC).", "Together these used 8.3 vCPU-minutes."]}}